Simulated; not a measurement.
{"formula": "V9Te8", "space_group": "P1", "property": "Bader charges", "method": {"name": "r²SCAN, with Bader's analysis of the density", "program": "our DFT code", "known_error": "In our tests on over 100 crystals, our DFT code's and VASP's mean charges of an element differed by 0.01 e in the median, and by about 0.3 e at most, in perchlorates, where our DFT code's match a calculation with all the electrons."}, "notes": ["Sites are numbered by element in the order of the structure's list, and are given only where an element's atoms differ by 0.05 e or more.", "A Bader charge is not an oxidation state: in a salt it's usually smaller, and in an alloy it also counts how the atoms share the space.", "Our own script averages the atoms' charges, and gives any maximum of the density on a bond between two like atoms of a non-metal or metalloid to those atoms.", "The values leave out spin–orbit coupling.", "The remaining notes are on the crystal's structure and ground state.", "r²SCAN can choose the wrong magnetic order, or give one to a crystal that really has none."], "caution": "The crystal's structure or ground state is in some doubt; see the notes after the results.", "structure": {"cell": {"a": 7.33, "b": 7.308, "c": 7.928, "alpha": 74.07, "beta": 74.75, "gamma": 85.78}, "sites": [["V", "1a", 0, 0, 0], ["V", "1a", 0.0157, -0.0572, 0.5045], ["V", "1a", 0.0875, 0.7074, 0.8316], ["V", "1a", 0.0862, 0.7027, 0.2572], ["V", "1a", 0.1632, 0.4154, 0.0914], ["V", "1a", 0.1479, 0.4668, 0.5963], ["V", "1a", 0.3682, 0.7855, 0.9515], ["V", "1a", 0.3488, 0.777, 0.4615], ["V", "1a", 0.8004, 0.625, 0.1354], ["Te", "1a", 0.277, 0.0596, 0.664], ["Te", "1a", 0.2908, 0.0435, 0.1573], ["Te", "1a", 0.4331, 0.5114, 0.7615], ["Te", "1a", 0.4257, 0.5016, 0.259], ["Te", "1a", 0.7486, 0.908, 0.8334], ["Te", "1a", 0.7453, 0.8949, 0.3313], ["Te", "1a", 0.8984, 0.3563, 0.4244], ["Te", "1a", 0.8819, 0.3733, 0.9265]], "relaxed_in": "r²SCAN", "starting_structure": "a calculated one from the Materials Project"}, "values": {"mean_charges_e": {"V": 0.81, "Te": -0.91}, "charges_of_unlike_sites_e": {"V1": 0.91, "V2": 0.86, "V3": 0.66, "V4": 0.67, "V5": 0.88, "V6": 0.86, "V7": 0.88, "V8": 0.69, "V9": 0.88, "Te1": -0.93, "Te2": -0.95, "Te3": -0.86, "Te4": -0.93, "Te5": -0.9, "Te6": -0.92, "Te7": -0.9, "Te8": -0.9}, "mean_basin_volumes_Å3": {"V": 12.8, "Te": 34.8}}, "ground_state": {"method": "r²SCAN", "program": "our DFT code", "energy_above_hull_meV_per_atom": 62, "magnetic_order": "antiferromagnetic"}, "notes_on_the_results": {"notes": ["The remaining notes are on the crystal's structure and ground state.", "The crystal's relaxation moved far from the starting structure.", "The ground state's band edges weren't searched for again with spin–orbit coupling, so its gap with that may be too wide.", "Without a U, the gap in r²SCAN of a compound with moments on an open d shell can be several times too narrow."]}, "run_times": {"this_property": ["Our DFT code, r²SCAN single point with Bader charges (34 atoms, 144 k-points, spin-polarised): 20 min on 16 vCPUs (AMD EPYC)."]}}